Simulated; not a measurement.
{"series": "CCHCC* → CHCC* + C*, on the clean faces of conductors", "what_changes": "the face", "about": "These values are gathered from the members' own records, and the series may have further members that aren't given here. A pair of members is compared in the methods that have both. The methods disagree on it if two put it in opposite orders, each by more than any stated margin, and it's otherwise too close to tell if one is within that margin. Signs are counted likewise. A percentage is null where the mean size is within the margin. Agreement between methods doesn't show that they're right.", "quantities": [{"quantity": "the reaction's energy, in eV", "methods_and_checks": ["Plane-wave PAW DFT. rev-vdW-DF2 made the structures and vibrations, from starts that learned potentials proposed, and r²SCAN+rVV10, optB88-vdW and RPBE are single points on those structures. optB88-vdW is close kin to rev-vdW-DF2, so their agreement shows little, and RPBE has no dispersion, so it binds large fragments too weakly. A star marks what is adsorbed. Each fragment is alone in its cell on a clean face, where a film that grows is crowded and rough. Energies are electronic, with no zero-point energy unless they say so. Against 9 binding energies of H, O and small molecules on Ru, Rh and Ir, derived from measurements, the mean absolute error was 0.33 eV (29% of the mean size) in rev-vdW-DF2, 0.49 (43%) in r²SCAN+rVV10, 0.33 (29%) in optB88-vdW and 0.29 (25%) in RPBE. In rev-vdW-DF2, all of them were too strong. RPBE's error is mostly that of NH₃ and two alkanes, which it binds too weakly or not at all. In rev-vdW-DF2, 7 differences between them of over 0.2 eV (0.61 on average) were 25% off, and 100% had the right sign. So rev-vdW-DF2 missed our pass mark (0.2 eV and 25%, with differences under 50% off and 85% right in sign). Trends between faces are barely tested. No measured case had a halogen, a precursor or a large ligand, or was on Mo or a compound."], "members": [{"member": "Ru(0001)", "rev-vdW-DF2": -0.09, "r²SCAN+rVV10": -0.23, "optB88-vdW": -0.09, "RPBE": -0.04}, {"member": "θ-CuAl₂(101)", "note": "C* moves an atom of the slab by 0.9 Å, so it doesn't simply lie on the face as that was cut. CHCC* moves an atom of the slab by 0.82 Å, so it doesn't simply lie on the face as that was cut.", "rev-vdW-DF2": -0.06, "r²SCAN+rVV10": -0.1, "optB88-vdW": -0.1, "RPBE": -0.11}], "agreement": {"margin": 0.05, "all methods but RPBE": {"on_each_member's_sign": {"agree": 2, "disagree": 0}, "on_each_pair's_order": {"agree": 0, "disagree": 0, "too_close_to_tell": 1}}, "all methods": {"on_each_member's_sign": {"agree": 1, "disagree": 0, "too_close_to_tell": 1}, "on_each_pair's_order": {"agree": 0, "disagree": 1}}, "r²SCAN+rVV10 against rev-vdW-DF2": {"on_each_member's_sign": {"agree": 2, "disagree": 0}, "on_each_pair's_order": {"agree": 0, "disagree": 0, "too_close_to_tell": 1}, "mean_difference": -0.09, "mean_absolute_difference_as_percent_of_the_mean_size": 120.0, "mean_absolute_difference_in_changes_between_members_as_percent_of_their_mean_size": null}, "optB88-vdW against rev-vdW-DF2": {"on_each_member's_sign": {"agree": 2, "disagree": 0}, "on_each_pair's_order": {"agree": 0, "disagree": 0, "too_close_to_tell": 1}, "mean_difference": -0.02, "mean_absolute_difference_as_percent_of_the_mean_size": 26.7, "mean_absolute_difference_in_changes_between_members_as_percent_of_their_mean_size": null}, "RPBE against rev-vdW-DF2": {"on_each_member's_sign": {"agree": 1, "disagree": 0, "too_close_to_tell": 1}, "on_each_pair's_order": {"agree": 0, "disagree": 0, "too_close_to_tell": 1}, "mean_difference": 0.0, "mean_absolute_difference_as_percent_of_the_mean_size": 66.7, "mean_absolute_difference_in_changes_between_members_as_percent_of_their_mean_size": null}}}, {"quantity": "the barrier, as the rise from the reactants to the highest of them, the top and the products, in eV", "methods_and_checks": ["Plane-wave PAW DFT. rev-vdW-DF2 made the structures and vibrations, from starts that learned potentials proposed, and r²SCAN+rVV10, optB88-vdW and RPBE are single points on those structures. optB88-vdW is close kin to rev-vdW-DF2, so their agreement shows little, and RPBE has no dispersion, so it binds large fragments too weakly. A star marks what is adsorbed. Each fragment is alone in its cell on a clean face, where a film that grows is crowded and rough. Energies are electronic, with no zero-point energy unless they say so. Against 15 barriers of small molecules on Ru, Rh, Ir and NiAl, derived from measurements (three are those of functionals that match molecular beams, one of them RPBE), the mean absolute error was 0.41 eV (46% of the mean size) in rev-vdW-DF2, 0.50 (55%) in r²SCAN+rVV10, 0.35 (39%) in optB88-vdW and 0.16 (18%) in RPBE. On average rev-vdW-DF2 put the 7 from the gas 0.56 eV (77%) too low, the 5 splittings on the surface 0.29 eV (31%) too low and the 3 recombinations 0.28 eV (22%) too high. In rev-vdW-DF2, 29 differences between them of over 0.2 eV (0.87 on average) were 58% off, and 86% had the right sign. So rev-vdW-DF2 missed our pass mark (0.2 eV and 25%, with differences under 50% off and 85% right in sign). RPBE met it. Trends between faces are barely tested. No measured case had a halogen, a precursor or a large ligand, or was on Mo or a silicide."], "members": [{"member": "Ru(0001)", "rev-vdW-DF2": 1.08, "r²SCAN+rVV10": 1.12, "optB88-vdW": 1.08, "RPBE": 1.1}, {"member": "θ-CuAl₂(101)", "note": "C* moves an atom of the slab by 0.9 Å, so it doesn't simply lie on the face as that was cut. CHCC* moves an atom of the slab by 0.82 Å, so it doesn't simply lie on the face as that was cut. The top moves an atom of the slab by 0.81 Å, so it doesn't simply lie on the face as that was cut.", "rev-vdW-DF2": 1.02, "r²SCAN+rVV10": 0.96, "optB88-vdW": 0.96, "RPBE": 0.99}], "agreement": {"margin": 0.05, "all methods but RPBE": {"on_each_member's_sign": {"agree": 2, "disagree": 0}, "on_each_pair's_order": {"agree": 1, "disagree": 0}}, "all methods": {"on_each_member's_sign": {"agree": 2, "disagree": 0}, "on_each_pair's_order": {"agree": 1, "disagree": 0}}, "r²SCAN+rVV10 against rev-vdW-DF2": {"on_each_member's_sign": {"agree": 2, "disagree": 0}, "on_each_pair's_order": {"agree": 1, "disagree": 0}, "mean_difference": -0.01, "mean_absolute_difference_as_percent_of_the_mean_size": 4.8, "mean_absolute_difference_in_changes_between_members_as_percent_of_their_mean_size": 166.7}, "optB88-vdW against rev-vdW-DF2": {"on_each_member's_sign": {"agree": 2, "disagree": 0}, "on_each_pair's_order": {"agree": 1, "disagree": 0}, "mean_difference": -0.03, "mean_absolute_difference_as_percent_of_the_mean_size": 2.9, "mean_absolute_difference_in_changes_between_members_as_percent_of_their_mean_size": 100.0}, "RPBE against rev-vdW-DF2": {"on_each_member's_sign": {"agree": 2, "disagree": 0}, "on_each_pair's_order": {"agree": 1, "disagree": 0}, "mean_difference": -0.005, "mean_absolute_difference_as_percent_of_the_mean_size": 2.4, "mean_absolute_difference_in_changes_between_members_as_percent_of_their_mean_size": 83.3}}}]}